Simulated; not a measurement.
{"formula": "Ba2LaNbO6", "space_group": "C2/m", "property": "Seebeck coefficient against doping and temperature", "of": {"carriers": "electrons"}, "method": {"name": "Boltzmann equation at a constant relaxation time, on HSE06's bands with spin–orbit coupling, as our own script fitted them to its levels and r²SCAN's", "program": "The DFT code and BoltzTraP2 26.3.1"}, "notes": ["BoltzTraP2 interpolated the bands from 444 k-points that symmetry leaves distinct, and misses further points near the edges by about 2 meV.", "Each mass is that of one parabolic band with as many electrons and the same conductivity or Seebeck coefficient.", "The values without an axis are for grains of all orientations side by side. In so low a symmetry the axes are the conductivity's principal ones, which are found anew at each doping and temperature.", "While one sign of carrier conducts, the coefficient depends on how the relaxation time changes with energy, and not on its length. The second set of values has scattering in proportion to the density of states, which in doped crystals missed measurements by more, nearly always falling short, and sometimes had the wrong sign.", "Doping only moves the Fermi level in the static crystal's bands, which is crude at 10²¹ per cm³. Phonon drag and polarons are left out, and whether the crystal can be so doped or so heated isn't calculated.", "The remaining notes are on the crystal's structure and ground state.", "In a wide-gap oxide of Ti, V, Nb, Ta, Mo or W, the gap in r²SCAN is typically 0 to 15% below the measured edge of absorption, by our tests."], "caution": "Some of these results are doubtful; see the notes after them.", "values": {"net_doping_per_cm3": [1e+18, 1e+19, 1e+20, 1e+21], "seebeck_coefficient_microvolt_per_K": {"300 K": [-546, -351, -181, -74], "600 K": [-676, -479, -288, -130], "900 K": [-742, -544, -348, -169]}, "seebeck_coefficient_with_scattering_by_density_of_states_microvolt_per_K": {"300 K": [-461, -267, -99, -32], "600 K": [-576, -379, -193, -74], "900 K": [-651, -454, -262, -112]}, "seebeck_coefficient_by_axis_microvolt_per_K": {"best conducting": {"300 K": [-545, -350, -177, -62], "600 K": [-664, -466, -275, -116], "900 K": [-727, -528, -333, -156]}, "second": {"300 K": [-544, -348, -176, -65], "600 K": [-665, -467, -277, -119], "900 K": [-728, -530, -335, -158]}, "third": {"300 K": [-591, -401, -274, -135], "600 K": [-800, -602, -405, -190], "900 K": [-826, -628, -428, -217]}}, "conductivity_over_relaxation_time_1e18_per_ohm_m_s": {"300 K": [0.036, 0.36, 3.5, 31], "600 K": [0.033, 0.33, 3.2, 30], "900 K": [0.03, 0.3, 3.0, 28]}, "conductivity_over_relaxation_time_by_axis_1e18_per_ohm_m_s": {"best conducting": {"300 K": [0.055, 0.54, 5.3, 42], "600 K": [0.047, 0.47, 4.6, 38], "900 K": [0.041, 0.41, 4.0, 35]}, "second": {"300 K": [0.049, 0.49, 4.7, 37], "600 K": [0.042, 0.42, 4.1, 35], "900 K": [0.037, 0.37, 3.6, 32]}, "third": {"300 K": [0.004, 0.04, 0.41, 14], "600 K": [0.0087, 0.088, 0.96, 16], "900 K": [0.013, 0.13, 1.4, 17]}}, "fermi_level_above_the_conduction_band_bottom_eV": {"300 K": [-0.09, -0.03, 0.04, 0.18], "600 K": [-0.26, -0.14, -0.01, 0.16], "900 K": [-0.45, -0.27, -0.09, 0.13]}, "conductivity_mass_in_electron_masses": {"300 K": [0.79, 0.79, 0.81, 0.91], "600 K": [0.86, 0.86, 0.87, 0.95], "900 K": [0.93, 0.93, 0.94, 1.0]}, "seebeck_mass_in_electron_masses": {"300 K": [1.5, 1.5, 1.7, 2.6], "600 K": [2.1, 2.1, 2.2, 2.5], "900 K": [2.3, 2.3, 2.3, 2.4]}, "highest_power_factor_over_relaxation_time_1e10_W_per_m_K2_s": {"300 K": 17, "600 K": 50, "900 K": 80}, "doping_at_that_power_factor_per_cm3": {"300 K": 8e+20, "600 K": 1e+21, "900 K": 1e+21}, "seebeck_coefficient_at_that_power_factor_microvolt_per_K": {"300 K": -83, "600 K": -130, "900 K": -169}, "with_a_coefficient_of_at_least_100_microvolt_per_K": {"highest_power_factor_over_relaxation_time_1e10_W_per_m_K2_s": {"300 K": 17}, "doping_at_that_power_factor_per_cm3": {"300 K": 5e+20}, "seebeck_coefficient_at_that_power_factor_microvolt_per_K": {"300 K": -101}}, "gap_of_these_bands_eV": 4.57}, "structure": {"cell": {"a": 10.529, "b": 6.092, "c": 6.171, "beta": 125.13}, "sites": [["Ba", "4i", 0.2478, 0, 0.7407], ["La", "2a", 0, 0, 0], ["Nb", "2d", 0, 0.5, 0.5], ["O", "4i", 0.2738, 0, 0.2012], ["O", "8j", 0.0402, 0.2687, 0.3152]], "relaxed_in": "r²SCAN", "starting_structure": "a measured one from the Crystallography Open Database"}, "ground_state": {"method": "r²SCAN", "program": "dft", "energy_above_hull_meV_per_atom": 0, "magnetic_order": "none"}, "notes_on_the_results": {"notes": ["The bands are r²SCAN's, corrected by a fit to HSE06's own levels at 56 k-points. Near the edges the fit misses a point that is left out of it by about 4 meV, on average.", "The bands have a gap of 4.57 eV, against a gap of 3.59 eV in r²SCAN with spin–orbit coupling. HSE06 places f bands only roughly, so these results would be unreliable if the narrow f bands of La lay near a band edge, which this calculation doesn't tell.", "Within 0.3 eV of their bottom, the conduction bands have minima at the zone-boundary point k = (1, 0, 0) (one valley), at the zone-boundary point k = (0.5, 0.5, −0.5) (2 valleys, 0.12 eV higher), at Γ (one valley, 0.23 eV higher) and at Γ (one valley, 0.30 eV higher). Here k is in the reciprocal axes of the conventional cell. Valleys with a barrier of under 15 meV between them count as one.", "The highest power factor is sought among the dopings of 10¹⁷ to 10²¹ per cm³ that give the coefficient the carriers' own sign, and leave the Fermi level within 0.5 eV of the gap. At 600 and 900 K it is still rising at one of those limits. At 300 K its coefficient is under 100 μV/K in size, so the carriers' own conduction of heat would leave a poor thermoelectric."], "on_the_method": {"known_error": "In our only tests with gaps over 1 eV in r²SCAN, on three oxides and TiCoSb, whose gaps reach 2.2 eV, it fell short of all 14 measured coefficients, typically by a third."}}, "run_times": {"this_property": ["r²SCAN+SOC single point with band energies, 7 runs (10 atoms, 60 k-points): from 9 s (bands at 10 k-points) to 36 s (bands at 150 k-points) on 16 vCPUs (AMD EPYC), summing to 2.3 min.", "Gaussian-process model of a hybrid's correction to the bands, 3 runs: 3 to 4 s each on 4 vCPUs (AMD EPYC), summing to 10 s.", "HSE06+SOC single point with band energies, 2 runs (10 atoms, 3×3×3 k-mesh, light settings): 76 s (bands at 26 k-points) and 2.1 min (bands at 20 k-points) on 16 vCPUs (AMD EPYC).", "BoltzTraP2, band interpolation and Boltzmann transport (10 atoms, 13 bands, 444 irreducible k-points): 8 s on 4 vCPUs (AMD EPYC).", "BoltzTraP2, band interpolation and search for valleys (10 atoms, 13 bands, 444 irreducible k-points): 4 s on 4 vCPUs (AMD EPYC).", "Together these used 92 vCPU-minutes."]}}